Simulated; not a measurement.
{"step": "Al(N(CH3)2)(CH3)2* → Al(N(CH3)2)(CH3)* + CH3*", "face": "D0₂₃-ZrAl₃(110)", "about": "Part of a network of reactions for the thermal atomic layer deposition of ZrAl3 on itself. The slab was cut from the crystal at rev-vdW-DF2's lattice (a = 4.007, c = 17.296 Å), and is 8.6 Å thick, with its lowest 57% of atoms held and Al outermost. In rev-vdW-DF2 it had the lowest surface energy of 26 endings of 5 low-index faces that aren't polar, each in its smallest cell, at chemical potentials midway between those of the film's equilibria with its two neighbouring solids. In rev-vdW-DF2's tests of this slab with Cl, CO and an adatom, a finer k-mesh than the energies' moved an energy of adsorption by up to 0.03 eV (1.9%), a wider cell (where the site was the same) by 0.01 eV (0.7%), and more held layers by 0.05 eV (3.6%), where the percentages are of those energies' mean size. The film is taken to be this form of the crystal, though it may grow in another, or be amorphous.", "method": "Plane-wave PAW DFT in our DFT code. rev-vdW-DF2 made the structures and vibrations, from starts that learned potentials proposed, and r²SCAN+rVV10, optB88-vdW and RPBE are single points on those structures. optB88-vdW is close kin to rev-vdW-DF2, so their agreement shows little, and RPBE has no dispersion, so it binds large fragments too weakly. A star marks what is adsorbed. Each fragment is alone in its cell on a clean face, where a film that grows is crowded and rough. Energies are electronic, with no zero-point energy unless they say so. The slab is Al66Zr18, with its lowest 48 atoms held, in a cell of 1.47 nm² by 25 Å, with a dipole correction. Its k-mesh is 2×2 shifted for structures and 3×3 shifted for energies, which are extrapolated from a Gaussian smearing of 0.2 eV. Each energy had a search for lower electronic states. rev-vdW-DF2's also tested for a magnet, and the other methods have spin only where it found one. Wavenumbers are with the slab held still, so by the reduced mass the stretch of a bond to one of its atoms is too low, by up to about half where that atom is much the lighter. Reactants and products are each at their lowest found, and apart, from runs that aren't among those timed here. Free molecules and solids were relaxed in rev-vdW-DF2 too, in cells and meshes of their own, and each method has one cutoff for them and the slab. Atoms count as bonded within 1.22 times the sum of their covalent radii plus 0.1 Å, and hollows of different stacking aren't told apart.", "search": "The learned potential PET-MAD began 18 scans and 40 guesses with the bonds half made, and refined the lowest, which it also tried at 24 other places. Another learned potential climbed from 32 copies of the lowest tops. DFT tried 3 of the lowest paths, and a lower one may exist. Moves between sites and conformers are taken to be faster than the step. One calculator jumped between all these structures, which is the likely cause of any warning on its trajectory's energy.", "known_errors": ["Against 15 barriers of small molecules on Ru, Rh, Ir and NiAl, derived from measurements (three are those of functionals that match molecular beams, one of them RPBE), the mean absolute error was 0.41 eV (46% of the mean size) in rev-vdW-DF2, 0.50 (55%) in r²SCAN+rVV10, 0.35 (39%) in optB88-vdW and 0.16 (18%) in RPBE. On average rev-vdW-DF2 put the 7 from the gas 0.56 eV (77%) too low, the 5 splittings on the surface 0.29 eV (31%) too low and the 3 recombinations 0.28 eV (22%) too high. In rev-vdW-DF2, 29 differences between them of over 0.2 eV (0.87 on average) were 58% off, and 86% had the right sign. So rev-vdW-DF2 missed our pass mark (0.2 eV and 25%, with differences under 50% off and 85% right in sign). RPBE met it. Trends between faces are barely tested. No measured case had a halogen, a precursor or a large ligand, or was on Mo or a silicide.", "In all 26 whole reactions that were checked against tabulated enthalpies (of metal halides, carbonyls and RuO₄), all four methods put the way from the gaseous precursor to the film too far uphill, by a mean 1.6 to 1.9 eV a molecule (47% to 57% of the mean size). Their spread doesn't show this error, and how it's shared among the steps is unknown.", "A random 162 steps were searched again on PET-MAD alone, about three times as hard and from another seed. In rev-vdW-DF2 its top was over 0.1 eV lower (about 14% of a typical barrier) in 24, and that much higher in 11. Only 10 of the lower ones were converged saddles that lead to the products, and those were at most 0.5 eV lower.", "As a test of the program alone, VASP made r²SCAN+rVV10 single points on the same structures for 1099 steps of smaller fragments without spin. Its barriers differed from our DFT code's by a mean 0.004 eV (0.6% of their mean size), and by at most 0.03."], "outcome": "On the lowest proposed path DFT found no saddle, and its start relaxed straight to the products. The top is no stationary point: DFT relaxed it with its reacting coordinates held where PET-MAD's path was highest, and with springs on any other bond within the adsorbate that was about to part.", "top_above_the_reactants_eV": {"rev-vdW-DF2": -0.05, "r²SCAN+rVV10": -0.02, "optB88-vdW": -0.05, "RPBE": -0.04, "range": "0.03 eV, of values near zero (0.03 eV without RPBE)"}, "top_above_the_free_molecule_eV": {"rev-vdW-DF2": -2.04, "r²SCAN+rVV10": -2.23, "optB88-vdW": -2.02, "RPBE": -0.83, "range": "1.40 eV, 79% of their mean size (0.21 eV without RPBE)", "signs": "agree"}, "reaction_energy_eV": {"rev-vdW-DF2": -0.1, "r²SCAN+rVV10": 0.02, "optB88-vdW": -0.11, "RPBE": -0.26, "range": "0.28 eV, 229% of their mean size (0.13 eV without RPBE)", "signs": "too near zero to tell"}, "rates": {"about": "By transition-state theory, at kT/h over the highest in free energy of the top and the two sides, with no tunnelling, diffusion or count of equivalent paths. Where two fragments meet, a constant is per site, and is to be multiplied by both coverages. The adsorbate's atoms vibrate harmonically on a rigid slab, with imaginary modes and those under 50 cm⁻¹ raised to that, which understates the entropy of what is loosely bound.", "°C": [200, 300, 400], "forward": {"rev-vdW-DF2_zero_point_change_to_the_top_eV": -0.02, "rev-vdW-DF2_prefactor_over_the_top_at_300_°C_per_s": "4.2e+12", "log10_rate_constant_per_s": {"rev-vdW-DF2": [13.0, 13.1, 13.1], "r²SCAN+rVV10": [13.0, 12.9, 12.9], "optB88-vdW": [13.0, 13.1, 13.1], "RPBE": [13.0, 13.1, 13.1], "range": [0.0, 0.2, 0.2], "range_without_RPBE": [0.0, 0.2, 0.2]}}, "backward": {"rev-vdW-DF2_zero_point_change_to_the_top_eV": 0.02, "rev-vdW-DF2_prefactor_over_the_top_at_300_°C_per_s": "1.1e+11", "log10_rate_constant_per_s": {"rev-vdW-DF2": [10.0, 10.3, 10.5], "r²SCAN+rVV10": [11.2, 11.2, 11.1], "optB88-vdW": [10.0, 10.2, 10.5], "RPBE": [8.3, 8.9, 9.2], "range": [2.9, 2.3, 1.9], "range_without_RPBE": [1.2, 1.0, 0.6]}}, "from_the_gas": {"about": "Of an ideal gas that is trapped at every collision, and then either leaves or takes this step, on 15 sites a nm².", "collisions_per_site_and_s_at_10_Pa": [8000.0, 7300.0, 6700.0], "log10_chance_per_collision": {"rev-vdW-DF2": [0.0, 0.0, 0.0], "r²SCAN+rVV10": [0.0, 0.0, 0.0], "optB88-vdW": [0.0, 0.0, 0.0], "RPBE": [0.0, -0.4, -1.1], "range": [0.0, 0.4, 1.1], "range_without_RPBE": [0.0, 0.0, 0.0]}}}, "in_rev-vdW-DF2": {"apart": {"Al(N(CH3)2)(CH3)2*": "Al to 2 Al and 1 Zr; C to 1 Al; N to 1 Al", "Al(N(CH3)2)(CH3)*": "Al to 4 Al and 1 Zr; N to 1 Al", "CH3*": "C to 1 Al"}, "along_the_path": {"top": {"eV_against_the_top_on_the_structures_mesh": 0.0, "parting_Al1–C2_Å": 2.4, "bonded": "Al to 3 Al and 1 Zr; C to 1 Al; N to 1 Al"}, "after": {"eV_against_the_top_on_the_structures_mesh": -0.15, "parting_Al1–C2_Å": 3.4, "bonded": "Al to 4 Al and 1 Zr; C to 1 Al; N to 1 Al"}}, "at_the_top": {"bonds_to_the_slab_Å": {"Al1–Al(s)": [2.71, 2.91, 3.12], "Al1–Zr(s)": [2.92], "C2–Al(s)": [2.11], "N14–Al(s)": [2.02]}, "own_bonds_Å": {"Al1–C2": 2.4, "Al1–C6": 1.98, "Al1–N14": 2.01, "C10–N14": 1.48, "N14–C15": 1.48}, "bader_charge_e": -1.03, "bader_charges_e": {"Al1": 1.43, "C2": -0.83, "C6": -0.69, "C10": 0.29, "N14": -1.5, "C15": 0.29}, "work_function_eV": {"clean": 4.21, "with_it": 3.85}, "d_band_centre_of_the_bonded_atoms_when_clean_eV": 1.24, "largest_move_of_a_slab_atom_Å": 0.22, "wavenumbers_cm-1": "72 74 88 96 125 144 163 186 193 202 222 225 254 270 316 322 390 455 477 526 595 626 643 648 880 1019 1073 1090 1136 1180 1194 1201 1374 1381 1392 1394 1409 1410 1420 1437 1439 1453 2879 2895 2908 2909 2929 2950 2958 2970 2981 2984 2985 3009", "structure_Å": "Al1 0.00 0.00 1.42; C2 -2.19 0.45 2.29; H3 -3.27 0.28 2.42; H4 -1.75 -0.36 2.90; H5 -1.96 1.41 2.78; C6 0.85 1.05 2.87; H7 0.54 2.11 2.85; H8 0.60 0.66 3.87; H9 1.95 1.05 2.78; C10 -0.77 -2.68 2.48; H11 -1.71 -2.54 1.94; H12 -0.90 -2.35 3.53; H13 -0.55 -3.77 2.50; N14 0.33 -1.94 1.83; C15 1.56 -2.14 2.62; H16 1.43 -1.80 3.66; H17 2.40 -1.57 2.18; H18 1.85 -3.21 2.62; Zr(s) 0.08 0.23 -1.49; Al(s) -0.40 2.71 -0.06; Al(s) -2.33 0.66 0.20; Al(s) 0.61 -2.40 -0.11"}}, "notes": ["Another path has a saddle in rev-vdW-DF2, at +0.16 eV from this top.", "No barrier was sought between the gas and its adsorbed state.", "In rev-vdW-DF2, r²SCAN+rVV10, optB88-vdW, RPBE the top lies below the reactants or the products, so the barrier is only the rise to the higher of those."], "run_times": ["a search for a fragment's poses with the learned potential PET-MAD (102 atoms): 908 s on 16 vCPUs (AMD EPYC).", "a search for a step's saddles with the learned potential PET-MAD (102 atoms): 1,170 s on 16 vCPUs (Intel Xeon).", "rev-vdW-DF2 search for a saddle and its ends in our DFT code, with the learned potential PET-MAD choosing the steps, 2 runs (102 atoms): 522 to 612 s each on 16 vCPUs (AMD EPYC, Intel Xeon).", "rev-vdW-DF2 relaxation of a slab in our DFT code (84 atoms): 34 s on 16 vCPUs (Intel Xeon).", "rev-vdW-DF2 single point on a slab in our DFT code, with a search for lower electronic states, 3 runs (84 to 102 atoms): 63 to 309 s each on 16 vCPUs (AMD EPYC, Intel Xeon).", "r²SCAN+rVV10 single point on a slab in our DFT code, with a search for lower electronic states, 2 runs (84 to 102 atoms): 99 to 113 s each on 16 vCPUs (AMD EPYC).", "optB88-vdW single point on a slab in our DFT code, with a search for lower electronic states, 2 runs (84 to 102 atoms): 56 to 104 s each on 16 vCPUs (AMD EPYC, Intel Xeon).", "RPBE single point on a slab in our DFT code, with a search for lower electronic states, 2 runs (84 to 102 atoms): 27 to 31 s each on 16 vCPUs (AMD EPYC).", "searches for saddles and their ends with a learned potential, and not DFT (102 atoms): 45 s on one shared H100.", "rev-vdW-DF2 force constants of an adsorbate by finite differences in our DFT code, 3 runs (102 atoms): 500 to 791 s each on 16 vCPUs (AMD EPYC, Intel Xeon)."]}